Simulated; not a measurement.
{"formula": "Sr3PtP4", "space_group": "Immm", "property": "band gap", "method": {"name": "HSE06, without phonons or spin–orbit coupling, but for the values that name the coupling", "program": "our DFT code", "known_error": "In our tests HSE06 closed several narrow gaps, of up to 0.3 eV, and an optical one of 0.75 eV. A zero can also be false where the real crystal has a lower symmetry."}, "structure": {"cell": {"a": 4.704, "b": 5.466, "c": 15.168}, "sites": [["Sr", "2a", 0, 0, 0], ["Sr", "4j", 0.5, 0, 0.3105], ["Pt", "2c", 0.5, 0.5, 0], ["P", "8l", 0, 0.2945, 0.3819]], "relaxed_in": "r²SCAN", "starting_structure": "a calculated one from the Alexandria database"}, "values": {"band_gap_eV": 0.0, "band_gap_with_spin_orbit_eV": 0.0}, "ground_state": {"method": "r²SCAN", "program": "our DFT code", "energy_above_hull_meV_per_atom": 48, "band_gap_eV": 0.0, "band_gap_with_spin_orbit_eV": 0.0, "magnetic_order": "none"}, "repeats": [{"of": "relaxation and ground state", "report": ["VASP relaxed Sr₃PtP₄ again in r²SCAN, from our DFT code's structure but with its own starting spins, with VASP's own PAW files and energies of the elements. Our DFT code's values are in brackets.", "It has space group Immm, with a = 4.705 Å (4.704 Å), b = 5.459 Å (5.466 Å), c = 15.160 Å (15.168 Å), and no atom shifted by more than 0.001 Å within the cell.", "Formation energy: −1.118 eV per atom (−1.119).", "Volume: 24.34 Å³ per atom (24.38).", "Gap in HSE06: 0.00 eV (0.00).", "Gap in r²SCAN: 0.00 eV (0.00)."], "run_times": {"this_calculation": ["The learned potential PET-OMat, finite-difference Hessian to precondition DFT's relaxation (8 atoms): 10 s on 4 vCPUs (AMD EPYC).", "Our DFT code, HSE06 single point with band energies (8 atoms, 15 k-points, bands at 3 k-points): 7 s on 16 vCPUs (AMD EPYC)."]}}], "notes_on_the_results": {"notes": ["The valence and conduction bands overlap, by at least 0.19 eV.", "When HSE06 is made self-consistent with spin–orbit coupling, any gap is still under 0.05 eV."]}, "run_times": {"this_property": ["Our DFT code, HSE06 single point with band energies (8 atoms, 72 k-points, bands at 9 k-points): 17 s on 16 vCPUs (AMD EPYC).", "Our DFT code, HSE06+SOC single point with band energies (8 atoms, 72 k-points, bands at 3 k-points): 1.8 min on 16 vCPUs (AMD EPYC).", "Together these used 33 vCPU-minutes."]}}